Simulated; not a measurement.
{"material": "amorphous Ti₀.₉Sn₀.₁O₂ on 3C-SiC", "family": "amorphous insulators on silicon, germanium and other cubic channels", "design": {"channel": "3C-SiC", "host": "Ti", "guest": "Sn", "share": 0.1, "nitrogen": 0}, "what": "one cell of amorphous Ti₀.₉Sn₀.₁O₂", "formula": "Sn4Ti31O70", "method": "Quenched from the melt with the learned potential PET-MAD, which also gave the vibrations, and relaxed with its cell in r²SCAN (our DFT code). The gap with vibrations is from one snapshot, so its difference from the gap at rest is noisy. A gap is at Γ. It passes over one filled level for every 20 anions, and up to as many empty ones that are spread over fewer than ten atoms. The number of empty levels that are passed over is 1 in r²SCAN, 0 in HSE06, and in dielectric-dependent PBE0 0 at rest and 0 in the snapshot. So those four gaps may not all end on the same level. With no empty level passed over in each, and the same filled ones, the gaps would be 3.32, 4.52, 5.00 and 4.56 eV. Our DFT code is version 0.2.0, and VASP is version 6.6.1, in our patched build r10. PET-MAD gives forces in two ways, as the gradient of its energy and by a quicker direct prediction, which needn't agree with it. This cell was quenched with the gradient, and the glasses in the method's own check against measurements with the direct forces. The optical permittivity is from r²SCAN in VASP.", "check_against_measurements": {"summary": "This method failed its check, against internal photoemission from one group on 12 channels and photoemission from seven groups on silicon. Between channels, a change in the insulator's conduction edge over the channel's valence edge was 0.68 eV off (root mean square), where 0.5 was allowed and predicting no change gives 0.70. A change of insulator was 0.69 eV off for electrons, against 0.64, and 0.87 for holes, against 0.92. Without silica, both were about twice as far off as predicting no change. Against internal photoemission, the conduction edges of insulators other than silica lay 0.5 eV too low on silicon, on average, and 0.5 eV too high on germanium. Barriers for holes were 0.7 eV too high on average, and Al₂O₃'s and HfO₂'s on silicon 0.9 to 2.3 eV too high. Nine of the alloy channels weren't compared, SiGe among them. The channel's gap, which the barrier for electrons subtracts, is unchecked, as are the density, the permittivity and the bonds.", "properties": {}}, "caveats": ["By our own rule, a cell is partly crystallised if its cations' strongest Bragg peak is over half a perfect crystal's. Glassy ones have 0.15 to 0.4 of it, and some lie between.", "The hybrid's gaps of these glasses can miss those of real films by about 2 eV either way. Silica's is 9.9 eV against a measured 8.9 (Afanas'ev and Stesmans, 2000)."], "quench_ps": 14.1, "partly_crystallised": false, "density_g_cm3": 3.625, "optical_permittivity_zz": 4.545, "gap_ev": {"r2scan": 3.384, "hse06": 4.522, "dielectric_dependent_pbe0": 5.0, "dielectric_dependent_pbe0_with_vibrations": 4.561}, "cations": {"Sn": {"anions_around": 5.5, "median_bond_angstrom": 2.065}, "Ti": {"anions_around": 5.258, "median_bond_angstrom": 1.916}}, "largest_force_left_ev_angstrom": 0.026, "structure_from_learned_potential": {"lattice_angstrom": [[11.233, 0.0, 0.0], [0.0, 11.233, 0.0], [0.0, 0.0, 11.233]], "sites_fractional": [["O", 0.2966, 0.8236, 0.8958], ["Sn", 0.8274, 0.5963, 0.3436], ["Ti", 0.4289, 0.2601, 0.7949], ["O", 0.2754, 0.3425, 0.0105], ["Ti", 0.3984, 0.7116, 0.373], ["Ti", 0.208, 0.4606, 0.1253], ["O", 0.357, 0.8918, 0.3255], ["O", 0.174, 0.0475, 0.3869], ["O", 0.8967, 0.431, 0.296], ["O", 0.2736, 0.8081, 0.5337], ["O", 0.4017, 0.943, 0.6856], ["O", 0.8511, 0.2227, 0.795], ["O", 0.7202, 0.7398, 0.1296], ["Ti", 0.4885, 0.2674, 0.3179], ["O", 0.0589, 0.6672, 0.8749], ["Ti", 0.0507, 0.3831, 0.3361], ["Sn", 0.7228, 0.0731, 0.2931], ["Ti", 0.1318, 0.4894, 0.625], ["Sn", 0.98, 0.0565, 0.4165], ["Ti", 0.1986, 0.1608, 0.262], ["O", 0.8162, 0.5434, 0.5109], ["O", 0.1348, 0.8995, 0.7173], ["O", 0.0366, 0.8968, 0.4899], ["O", 0.1424, 0.0739, 0.1445], ["O", 0.8471, 0.9806, 0.7391], ["Ti", 0.5967, 0.6356, 0.1385], ["Ti", 0.5482, 0.9917, 0.7176], ["O", 0.8796, 0.5118, 0.7653], ["O", 0.1743, 0.3228, 0.2237], ["Ti", 0.7675, 0.8353, 0.7723], ["O", 0.5753, 0.5121, 0.0331], ["O", 0.092, 0.4067, 0.4898], ["O", 0.3723, 0.1429, 0.2487], ["O", 0.7856, 0.0086, 0.4528], ["O", 0.5668, 0.3707, 0.4431], ["Ti", 0.8722, 0.196, 0.9593], ["O", 0.5802, 0.3317, 0.2059], ["Ti", 0.419, 0.4276, 0.5077], ["Ti", 0.7506, 0.3615, 0.2019], ["O", 0.8992, 0.0099, 0.2573], ["O", 0.4863, 0.6969, 0.2437], ["O", 0.7087, 0.1285, 0.9493], ["O", 0.6044, 0.8968, 0.842], ["Ti", 0.6196, 0.2419, 0.5415], ["Ti", 0.9828, 0.53, 0.8926], ["O", 0.5991, 0.0957, 0.1623], ["O", 0.9174, 0.0538, 0.0276], ["O", 0.2431, 0.6602, 0.7356], ["O", 0.7743, 0.7558, 0.4137], ["Ti", 0.3851, 0.5604, 0.7481], ["O", 0.4924, 0.1048, 0.832], ["O", 0.0975, 0.4263, 0.7726], ["O", 0.002, 0.8221, 0.0694], ["O", 0.4949, 0.2724, 0.975], ["O", 0.3012, 0.4655, 0.6307], ["Ti", 0.9923, 0.9203, 0.6499], ["O", 0.5766, 0.1501, 0.4031], ["Ti", 0.8217, 0.1413, 0.6665], ["Ti", 0.0077, 0.9733, 0.1309], ["O", 0.6969, 0.5323, 0.242], ["O", 0.8773, 0.574, 0.0104], ["O", 0.0358, 0.6107, 0.6009], ["Ti", 0.5631, 0.1245, 0.9909], ["O", 0.7752, 0.2633, 0.5618], ["O", 0.3903, 0.5605, 0.4228], ["O", 0.9012, 0.7831, 0.6715], ["O", 0.1125, 0.5253, 0.2563], ["O", 0.097, 0.8676, 0.2614], ["O", 0.5318, 0.7533, 0.4781], ["O", 0.5118, 0.5447, 0.6267], ["Ti", 0.1576, 0.3207, 0.896], ["Ti", 0.4373, 0.4345, 0.0037], ["Ti", 0.8641, 0.7248, 0.057], ["O", 0.0361, 0.2309, 0.9369], ["O", 0.7135, 0.6777, 0.7087], ["O", 0.783, 0.2356, 0.2924], ["O", 0.2734, 0.2442, 0.7957], ["O", 0.4835, 0.2816, 0.6378], ["O", 0.4581, 0.7237, 0.7504], ["O", 0.6473, 0.1083, 0.6494], ["O", 0.8175, 0.3139, 0.0626], ["O", 0.61, 0.9261, 0.3118], ["O", 0.0354, 0.2123, 0.3429], ["Ti", 0.5701, 0.6954, 0.6342], ["Ti", 0.1964, 0.8774, 0.3936], ["Sn", 0.4615, 0.9851, 0.2201], ["Ti", 0.8728, 0.6123, 0.643], ["O", 0.3337, 0.5678, 0.9176], ["O", 0.091, 0.4542, 0.997], ["O", 0.4506, 0.4243, 0.8247], ["O", 0.9707, 0.0924, 0.5926], ["O", 0.9363, 0.6802, 0.2316], ["O", 0.4577, 0.9697, 0.0404], ["Ti", 0.1045, 0.6995, 0.2177], ["Ti", 0.6768, 0.8653, 0.4551], ["O", 0.355, 0.3242, 0.4005], ["O", 0.191, 0.6565, 0.0856], ["Ti", 0.4638, 0.8418, 0.9276], ["O", 0.8168, 0.7942, 0.9128], ["Ti", 0.2794, 0.8252, 0.6913], ["Ti", 0.2168, 0.6834, 0.9199], ["O", 0.6464, 0.8746, 0.6226], ["O", 0.2232, 0.7121, 0.3369], ["O", 0.365, 0.4888, 0.1441], ["O", 0.5094, 0.7306, 0.0147]]}, "structure_after_r2scan": {"lattice_angstrom": [[10.922, 0.075, 0.116], [0.075, 11.489, 0.051], [0.116, 0.051, 11.24]], "sites_fractional": [["O", 0.2934, 0.8241, 0.9], ["Sn", 0.8209, 0.5947, 0.3436], ["Ti", 0.4335, 0.265, 0.7944], ["O", 0.2805, 0.3455, 0.01], ["Ti", 0.3987, 0.7124, 0.3764], ["Ti", 0.208, 0.459, 0.1265], ["O", 0.3568, 0.8915, 0.3246], ["O", 0.1694, 0.0423, 0.381], ["O", 0.8926, 0.4303, 0.2986], ["O", 0.2807, 0.8048, 0.5319], ["O", 0.3987, 0.9478, 0.6826], ["O", 0.8614, 0.2206, 0.7956], ["O", 0.7198, 0.7404, 0.1337], ["Ti", 0.4851, 0.2709, 0.3204], ["O", 0.0496, 0.6639, 0.8834], ["Ti", 0.0498, 0.3787, 0.3366], ["Sn", 0.7229, 0.0767, 0.2914], ["Ti", 0.125, 0.4718, 0.6239], ["Sn", 0.9778, 0.0559, 0.4168], ["Ti", 0.1917, 0.1576, 0.2571], ["O", 0.8062, 0.5511, 0.5133], ["O", 0.1367, 0.8997, 0.7204], ["O", 0.0354, 0.8951, 0.4889], ["O", 0.1462, 0.0684, 0.1404], ["O", 0.8474, 0.9789, 0.7391], ["Ti", 0.5949, 0.6361, 0.1346], ["Ti", 0.5471, 0.9945, 0.7161], ["O", 0.875, 0.5171, 0.7647], ["O", 0.172, 0.3194, 0.2208], ["Ti", 0.7665, 0.8348, 0.7719], ["O", 0.5811, 0.5156, 0.0273], ["O", 0.0865, 0.3895, 0.4925], ["O", 0.3701, 0.1456, 0.255], ["O", 0.7875, 0.0132, 0.4517], ["O", 0.5742, 0.3698, 0.4402], ["Ti", 0.8744, 0.1931, 0.9602], ["O", 0.5752, 0.3342, 0.2029], ["Ti", 0.4264, 0.432, 0.5091], ["Ti", 0.7484, 0.3617, 0.2015], ["O", 0.9008, 0.0117, 0.2545], ["O", 0.4832, 0.6976, 0.2418], ["O", 0.7107, 0.1224, 0.9436], ["O", 0.6001, 0.899, 0.8403], ["Ti", 0.6253, 0.2413, 0.5386], ["Ti", 0.9754, 0.5282, 0.8971], ["O", 0.5991, 0.0974, 0.1598], ["O", 0.9198, 0.0504, 0.0235], ["O", 0.2395, 0.666, 0.7426], ["O", 0.7828, 0.7588, 0.4114], ["Ti", 0.3812, 0.5644, 0.7482], ["O", 0.4881, 0.1062, 0.8322], ["O", 0.0913, 0.4221, 0.778], ["O", 0.9998, 0.823, 0.0665], ["O", 0.5049, 0.2753, 0.9684], ["O", 0.2976, 0.4712, 0.6311], ["Ti", 0.994, 0.9194, 0.6504], ["O", 0.5748, 0.1525, 0.4038], ["Ti", 0.8273, 0.1401, 0.6697], ["Ti", 0.0091, 0.9694, 0.1267], ["O", 0.6908, 0.5329, 0.2416], ["O", 0.8655, 0.5717, 0.0142], ["O", 0.0405, 0.6002, 0.5969], ["Ti", 0.5618, 0.1255, 0.9881], ["O", 0.7844, 0.2593, 0.562], ["O", 0.4012, 0.5636, 0.4256], ["O", 0.9065, 0.782, 0.672], ["O", 0.1175, 0.5201, 0.2649], ["O", 0.0999, 0.8598, 0.2574], ["O", 0.5392, 0.7552, 0.4745], ["O", 0.5149, 0.5467, 0.6286], ["Ti", 0.1582, 0.3224, 0.9002], ["Ti", 0.4446, 0.4347, 0.9999], ["Ti", 0.8648, 0.7231, 0.0543], ["O", 0.0417, 0.2279, 0.9472], ["O", 0.7117, 0.6834, 0.7122], ["O", 0.7806, 0.237, 0.2917], ["O", 0.2746, 0.2501, 0.7933], ["O", 0.4879, 0.2882, 0.6361], ["O", 0.4525, 0.7272, 0.7409], ["O", 0.6491, 0.1103, 0.6492], ["O", 0.8144, 0.3101, 0.0614], ["O", 0.6117, 0.9318, 0.3128], ["O", 0.0313, 0.209, 0.3404], ["Ti", 0.5713, 0.6954, 0.6291], ["Ti", 0.192, 0.8743, 0.3925], ["Sn", 0.4601, 0.9909, 0.2234], ["Ti", 0.8735, 0.6155, 0.643], ["O", 0.3349, 0.5716, 0.9178], ["O", 0.087, 0.4531, 0.0004], ["O", 0.4502, 0.4264, 0.8229], ["O", 0.9772, 0.0891, 0.5929], ["O", 0.9369, 0.6732, 0.2307], ["O", 0.4534, 0.973, 0.045], ["Ti", 0.1066, 0.6934, 0.224], ["Ti", 0.6807, 0.8668, 0.4533], ["O", 0.3538, 0.3344, 0.4044], ["O", 0.1883, 0.651, 0.0883], ["Ti", 0.4598, 0.8491, 0.9345], ["O", 0.813, 0.7921, 0.9123], ["Ti", 0.2841, 0.8235, 0.6891], ["Ti", 0.2137, 0.685, 0.9216], ["O", 0.6479, 0.8778, 0.6203], ["O", 0.2235, 0.7089, 0.3443], ["O", 0.3677, 0.4892, 0.1419], ["O", 0.5093, 0.7341, 0.0133]]}, "run_times": ["r²SCAN and HSE06 on the channel's crystal in our DFT code (8 atoms): 9 s on 16 vCPUs (AMD EPYC).", "melt and quench of the insulator on the channel with PET-MAD, 10 runs (234 atoms): 547 to 1,617 s each on 16 vCPUs (AMD EPYC, Intel Xeon).", "r²SCAN relaxation of the stack in our DFT code, 10 runs (234 atoms): 91 to 349 s each on 16 vCPUs (AMD EPYC, Intel Xeon).", "melt, quench and vibrations of the glass with PET-MAD, on its energy's gradient, 6 runs (105 atoms): 10,091 to 10,560 s each on 4 vCPUs (AMD EPYC).", "r²SCAN relaxation of the glass in our DFT code, 6 runs (105 atoms): 224 to 748 s each on 16 vCPUs (AMD EPYC, Intel Xeon).", "levels of the glass in our DFT code, once with HSE06 and twice with dielectric-dependent PBE0, 6 runs (105 atoms): 356 to 1,175 s each on 16 vCPUs (AMD EPYC, Intel Xeon)."]}